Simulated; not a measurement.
{"formula": "BaSrMgTaO6", "space_group": "F-43m", "property": "electric field gradients and quadrupole couplings", "method": {"name": "r²SCAN", "program": "dft", "known_error": "In our tests on 74 crystals, none a known magnet or with a U, 83 quadrupole couplings lay typically 10% from the measured ones, but small ones can be far off, and in four salts with nearly degenerate d orbitals Fe's Mössbauer splittings were mostly 1.6 to 3 times too large."}, "notes": ["The gradients are for atoms at rest. Vzz is the tensor's principal value of largest size. A coupling is the size of eQVzz/h, for the isotope's tabulated quadrupole moment Q (Stone, IAEA, INDC(NDS)-0833, 2021).", "Spin–orbit coupling is left out, which can move the gradients at and beside Ta. In our tests it moved some heavy elements' by next to nothing, and Bi's in Bi₂Se₃ by over half.", "The gradients are those of the magnetic state, whose order, uneven filling of the orbitals or slight distortion can give a site a gradient or an asymmetry that the structure's symmetry forbids. Where it makes a site's atoms differ, the largest is given. An NQR line leaves out the hyperfine field of that order, which would split it.", "The remaining notes are on the crystal's structure and ground state.", "r²SCAN can give a metal moments that are too large, or that the real one lacks, and can choose the wrong order."], "caution": "Some of these results are doubtful; see the notes after them.", "structure": {"cell": {"a": 8.107}, "sites": [["Ba", "4a", 0, 0, 0], ["Sr", "4b", 0.5, 0.5, 0.5], ["Mg", "4c", 0.25, 0.25, 0.25], ["Ta", "4d", 0.75, 0.75, 0.75], ["O", "24g", 0.5056, 0.25, 0.25]], "relaxed_in": "r²SCAN", "starting_structure": "a calculated one from the Alexandria database"}, "values": {"sites": {"Ba": {"Vzz_1e21_V_per_m2": 0.0}, "Sr": {"Vzz_1e21_V_per_m2": 0.0}, "Mg": {"Vzz_1e21_V_per_m2": 0.0}, "Ta": {"Vzz_1e21_V_per_m2": 0.0}, "O": {"Vzz_1e21_V_per_m2": -2.5, "asymmetry": 0.81, "Vzz_axis": "along ⟨100⟩ (along its bonds to Mg and Ta)", "isotope": "17O", "quadrupole_coupling_size_MHz": 1.54, "highest_NQR_line_MHz": 0.422}}}, "ground_state": {"method": "r²SCAN", "program": "dft", "energy_above_hull_meV_per_atom": 89, "magnetic_order": "ferromagnetic"}, "notes_on_the_results": {"notes": ["By Löwdin's projections, O's p orbital along the axis of Vzz holds 1.72 electrons, and the two across it 1.64 each on average. These counts move charge from anions to cations, so they compare only between sites with like neighbours, and to about 0.03 electron. In our tests an imbalance of under 0.2 electron followed the gradient poorly.", "Where the asymmetry is near 1, Vzz's sign and axis say little.", "The remaining notes are on the crystal's structure and ground state.", "The crystal's carriers and moments are those of holes in its anions' p bands. A functional without exact exchange spreads such holes too far, and so can a hybrid on the same symmetric structure. A real crystal would probably trap them, on single anions or in bonds between two, and not be a magnetic metal."]}, "run_times": {"this_property": ["r²SCAN single point with electric field gradients (10 atoms, 14×14×14 k-mesh, spin-polarised): 32 s on 16 vCPUs (AMD EPYC).", "r²SCAN single point with electric field gradients (10 atoms, 11×11×11 k-mesh, spin-polarised): 46 s on 4 vCPUs (AMD EPYC).", "r²SCAN single point (10 atoms, 9×9×9 k-mesh, spin-polarised): 44 s on 4 vCPUs (AMD EPYC).", "Together these used 15 vCPU-minutes."]}}